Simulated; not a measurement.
{"formula": "KAg2PS4", "space_group": "I-42m", "property": "refractive index and optical absorption", "method": {"name": "r²SCAN by independent particles, moved to HSE06's gap, without excitons, local fields, phonons or spin–orbit coupling", "program": "dft", "known_error": "In our tests on 54 crystals with direct gaps over 1.2 eV, it missed the refractive index measured below the gap by 3% on average, while Abbe numbers were about a quarter too high, and absorption near the edge was often only half the measured."}, "notes": ["Local fields, which are strong in a molecule or a molecular ion, would lower the index most along its bonds, and can halve the birefringence.", "The onsets share the error of HSE06's gap. In our tests on 80 compounds of Cu or Ag, HSE06 missed the measured gap by 0.35 eV on average, and was usually too narrow.", "Coordinates of k are in the reciprocal axes of the conventional cell.", "The remaining notes are on the crystal's structure and ground state.", "r²SCAN puts Cu's and Ag's filled d levels too high, so such a compound's gap is typically 0.6 to 1.1 eV too narrow, and can close."], "caution": "Some of these results are doubtful; see the notes after them.", "structure": {"cell": {"a": 6.632, "c": 8.247}, "sites": [["K", "2a", 0, 0, 0], ["Ag", "4d", 0, 0.5, 0.25], ["P", "2b", 0, 0, 0.5], ["S", "8i", 0.1813, 0.1813, 0.3601]], "relaxed_in": "r²SCAN", "starting_structure": "a measured one from the Crystallography Open Database"}, "values": {"refractive_index_at_long_wavelengths": 2.3, "electronic_permittivity": 5.28, "refractive_index_at_589_nm": 2.42, "refractive_index_at_589_nm_by_polarisation": {"across c": 2.46, "along c": 2.31}, "birefringence_at_long_wavelengths": 0.135, "birefringence_at_589_nm": 0.15, "abbe_number": null, "onset_of_direct_absorption_at_1_per_μm_eV": 3.43, "onset_above_band_gap_eV": 1.16, "onset_of_direct_absorption_at_10_per_μm_eV": 3.81, "direct_absorption_at_589_nm_per_μm": 0, "efficiency_of_an_ideal_solar_cell_0.5_μm_thick_by_direct_absorption_percent": 1.3}, "measured": ["The measured optical gap is 2.92 eV, at an unstated temperature, from a Tauc plot, taken here to be of the form with space group I-42m (Zhou et al., Inorganic Chemistry Frontiers, 2022).", "A measured optical gap includes the effect of vibrations, which usually narrow it, by as much as 1 eV in the widest gaps. The exciton's binding lowers it too, and only some calculations include that. It can lie above a calculated one where the gap is indirect or forbidden, or where it is read from a Tauc plot, which depends on the kind of transition that is assumed."], "ground_state": {"method": "r²SCAN", "program": "dft", "energy_above_hull_meV_per_atom": 0, "magnetic_order": "none"}, "notes_on_the_results": {"notes": ["Every transition is moved up by 0.73 eV, which makes the least direct gap 2.81 eV, as in HSE06. The band gap in HSE06 is 2.28 eV, and without phonons nothing is absorbed between the two.", "The transition across r²SCAN's least direct gap, at the zone-boundary point k = (0, 0, 1), is forbidden or nearly so: its Kane energy 2|p|²/m is under 0.01 eV. The first transition at that point whose mean Kane energy is 1 eV or more lies 1.41 eV higher.", "Direct absorption that is under 1 per μm, but can still matter in a thick piece, begins at the least direct gap of 2.81 eV.", "Some polarisation reaches 1 per μm at 3.39 eV, and at 3.49 eV all of them do, a spread of 0.10 eV. By axis, it is first reached at 3.49 eV across c and 3.39 eV along c.", "Up to 10 eV, the mean ε₂, smoothed, has peaks of 5.5 at 4.9 eV, 7.1 at 6.2 eV and 6.3 at 9.1 eV.", "The mean index rises by 0.0999 from 656 to 486 nm, for an Abbe number of 14.2, which doesn't count, since with phonons the crystal would absorb some of that light across its indirect gap.", "Sunlight (AM1.5G) offers 9.4 mA/cm² above the band gap of 2.28 eV, of which a film 500 nm thick on a mirror, with no reflection at its front, absorbs 0.7 by direct transitions. With only the radiative loss of a perfect absorber with that gap, a film's efficiency would be 1.3%. With so indirect a gap a real film also absorbs with a phonon's help, as silicon does, and could be far more efficient."]}, "run_times": {"this_property": ["HSE06 single point with band energies (8 atoms, 75 k-points, bands at 3 k-points): 35 s on 16 vCPUs (Intel Xeon).", "r²SCAN single point with independent-particle optics, 2 runs (8 atoms, 5×5×5 k-mesh): 7 s (1 k-point for the optics, 14 empty bands) and 61 s (35 empty bands) on 4 vCPUs.", "Together these used 14 vCPU-minutes."]}}